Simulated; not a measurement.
{"formula": "CaLa", "space_group": "P-3m1", "property": "plasma frequency and Fermi velocity", "method": {"name": "r²SCAN", "program": "The DFT code and BoltzTraP2 26.3.1", "known_error": "In our tests on 28 metals, its plasma frequencies missed the measured ones by 13% in the median and were mostly too high, most of all in the magnets Fe and FeSn, at 1.7 and 2.6 times the measured."}, "notes": ["BoltzTraP2 interpolated the bands from 423 irreducible k-points. The sums over the Fermi surface are at 300 K, without spin–orbit coupling. The plasma frequency is Drude's, unscreened. All electrons are taken to have one mean free path λ, which isn't calculated. Correlations that make electrons heavier are left out.", "These are the figures of the magnetic order that is given, and can change much with that order.", "The remaining notes are on the crystal's structure and ground state.", "r²SCAN can give a metal moments that are too large, or that the real one lacks, and can choose the wrong order."], "values": {"plasma_frequency_eV": 2.38, "rms_fermi_velocity_1e5_m_per_s": 3.21, "resistivity_times_mean_free_path_1e-16_ohm_m2": 30.1, "lowest_plasma_frequency_eV": 2.15, "highest_plasma_frequency_eV": 2.77, "resistivity_times_mean_free_path_along_best_axis_1e-16_ohm_m2": 22.1, "resistivity_times_mean_free_path_along_worst_axis_1e-16_ohm_m2": 36.7, "spin_polarisation_of_current_percent": 25}, "structure": {"cell": {"a": 3.865, "c": 12.723}, "sites": [["Ca", "2d", "1/3", "2/3", 0.129], ["La", "2d", "1/3", "2/3", 0.6173]], "relaxed_in": "r²SCAN", "starting_structure": "a calculated one from the Alexandria database"}, "ground_state": {"method": "r²SCAN", "program": "dft", "energy_above_hull_meV_per_atom": 8, "magnetic_order": "ferromagnetic"}, "notes_on_the_results": {"notes": ["The plasma frequency is 2.15 eV in the ab plane and 2.77 along c, with a root mean square of 2.38.", "The resistivity times λ is 36.7 × 10⁻¹⁶ Ω m² in the ab plane and 22.1 along c, with a harmonic mean of 30.1.", "The mean plasma frequency is 1.88 eV for the majority spin and 1.45 eV for the minority spin, which add in squares. In these sums the two spins have 0.37 and 0.50 states per eV and atom, with root-mean-square velocities of 3.89 and 2.58 × 10⁵ m/s. With one relaxation time, the current's spin polarisation is 25%, in favour of the majority spin."]}, "run_times": {"this_property": ["r²SCAN single point with band energies, 5 runs (4 atoms, 1,734 k-points, spin-polarised): from 22 s (bands at 423 k-points) to 54 s (bands at 69 k-points) on 16 vCPUs, summing to 2.7 min.", "BoltzTraP2, band interpolation and Boltzmann transport, 3 runs (4 atoms): from 6 s (10 bands, 69 irreducible k-points) to 7 s (11 bands, 423 irreducible k-points) on 4 vCPUs (AMD EPYC), summing to 19 s.", "Together these used 44 vCPU-minutes."]}}